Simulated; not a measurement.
{"formula": "La2Ir4SnSb3", "space_group": "P-4m2", "property": "Mössbauer parameters", "of": {"nucleus": "193Ir"}, "method": {"name": "r²SCAN", "program": "dft", "known_error": "These runs use's own PAW data, which differ from the ground state's."}, "notes": ["Spin–orbit coupling is left out, which can move the gradients at and beside Ir, Sn and Sb. In our tests it moved some heavy elements' by next to nothing, and Bi's in Bi₂Se₃ by over half."], "values": {"sites": {"Ir1": {"isomer_shift_mm_per_s": -1.28, "quadrupole_splitting_mm_per_s": -2.71, "Vzz_1e21_V_per_m2": -17.6, "asymmetry": 0, "Vzz_axis": "along c"}, "Ir2": {"isomer_shift_mm_per_s": -1.28, "quadrupole_splitting_mm_per_s": -2.66, "Vzz_1e21_V_per_m2": -17.3, "asymmetry": 0, "Vzz_axis": "along c"}, "Ir3": {"isomer_shift_mm_per_s": -0.03, "quadrupole_splitting_mm_per_s": -0.38, "Vzz_1e21_V_per_m2": -2.45, "asymmetry": 0.22, "Vzz_axis": "along c (towards a neighbouring Sb)"}}, "mean_isomer_shift_mm_per_s": -0.65}, "structure": {"cell": {"a": 4.475, "c": 10.852}, "sites": [["La", "2g", 0, 0.5, 0.2478], ["Ir", "1a", 0, 0, 0], ["Ir", "1b", 0.5, 0.5, 0], ["Ir", "2g", 0, 0.5, 0.6287], ["Sn", "1c", 0.5, 0.5, 0.5], ["Sb", "1d", 0, 0, 0.5], ["Sb", "2g", 0, 0.5, 0.8656]], "relaxed_in": "r²SCAN", "starting_structure": "a calculated one from the Alexandria database"}, "ground_state": {"method": "r²SCAN", "program": "dft", "energy_above_hull_meV_per_atom": 12, "magnetic_order": "none"}, "notes_on_the_results": {"notes": ["The parameters are for atoms at rest. Velocities are for the γ ray of 73 keV. The splitting has the sign of eQVzz, for the ground level's tabulated quadrupole moment Q of +751 mb (Stone, IAEA, INDC(NDS)-0833, 2021). A site's number counts its element's sites in the structure's order.", "By Löwdin's projections in the DFT code, Ir1's d orbitals hold 8.19 electrons, and dxy + dx²−y² − (dxz + dyz)/2 − dz² is −0.14, with z along the axis of Vzz; Ir2's d orbitals hold 8.19 electrons, and dxy + dx²−y² − (dxz + dyz)/2 − dz² is −0.14, with z along the axis of Vzz; Ir3's d orbitals hold 8.27 electrons, and dxy + dx²−y² − (dxz + dyz)/2 − dz² is −0.06, with z along the axis of Vzz. These counts move charge from anions to cations, so they compare only between sites with like neighbours, and to about 0.03 electron. A positive imbalance makes Vzz more positive, but uneven p orbitals, which aren't counted, often outweigh it.", "The isomer shift is against Ir metal, from the density at the nucleus by a straight line that is fitted to the measured shifts of 7 sites. So few sites make the known error itself unsure, and five of them are complex ions, which we calculated in salts of our own choice."]}, "run_times": {"this_property": ["r²SCAN single point with electric field gradients (10 atoms, 1,960 k-points): 2.5 min on 4 vCPUs (Intel Xeon).", "r²SCAN single point with electric field gradients on a coarser k-mesh as a check (10 atoms, 784 k-points): 80 s on 4 vCPUs (Intel Xeon).", "r²SCAN single point (10 atoms, 384 k-points): 47 s on 4 vCPUs (AMD EPYC).", "Together these used 18 vCPU-minutes."]}}